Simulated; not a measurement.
{"formula": "YPtSb", "space_group": "F-43m", "property": "Seebeck coefficient against doping and temperature", "of": {"carriers": "electrons"}, "method": {"name": "Boltzmann equation at a constant relaxation time, on HSE06's bands with spin–orbit coupling, as our own script fitted them to its levels and r²SCAN's", "program": "The DFT code and BoltzTraP2 26.3.1", "known_error": "In our tests on 16 doped crystals with gaps under 1 eV in r²SCAN, it missed 66 measured coefficients by 20 μV/K in the median, and nine in ten by under 70."}, "notes": ["In an intermetallic compound of a transition metal, HSE06 can make the gap far too wide.", "Each mass is that of one parabolic band with as many electrons and the same conductivity or Seebeck coefficient. Those are of the electrons alone, and count the undoped crystal's own among them.", "While one sign of carrier conducts, the coefficient depends on how the relaxation time changes with energy, and not on its length. The second set of values has scattering in proportion to the density of states, which in doped crystals missed measurements by more, nearly always falling short, and sometimes had the wrong sign.", "Doping only moves the Fermi level in the static crystal's bands, which is crude at 10²¹ per cm³. Phonon drag and polarons are left out, and whether the crystal can be so doped or so heated isn't calculated.", "The remaining notes are on the crystal's structure and ground state.", "The ground state's two gaps alone don't show whether spin–orbit coupling has inverted the bands.", "With spin–orbit coupling a gap in r²SCAN is usually too narrow, unless the bands are inverted, so it needn't be nearer the real one than the gap without."], "caution": "Some of these results are doubtful; see the notes after them.", "structure": {"cell": {"a": 6.585}, "sites": [["Y", "4a", 0, 0, 0], ["Pt", "4c", 0.25, 0.25, 0.25], ["Sb", "4b", 0.5, 0.5, 0.5]], "relaxed_in": "r²SCAN", "starting_structure": "a measured one from the Crystallography Open Database"}, "values": {"net_doping_per_cm3": [1e+18, 1e+19, 1e+20, 1e+21], "seebeck_coefficient_microvolt_per_K": {"300 K": [-459, -316, -203, -65], "600 K": [-632, -475, -290, -121], "900 K": [-14, -469, -342, -161]}, "seebeck_coefficient_with_scattering_by_density_of_states_microvolt_per_K": {"300 K": [-246, -82, 50, -43], "600 K": [-398, -236, -61, -51], "900 K": [196, -214, -140, -66]}, "conductivity_over_relaxation_time_1e18_per_ohm_m_s": {"300 K": [0.076, 0.62, 4.7, 45], "600 K": [0.05, 0.48, 4.6, 45], "900 K": [0.24, 0.5, 4.6, 45]}, "undoped_seebeck_coefficient_microvolt_per_K": {"300 K": 272, "600 K": 209, "900 K": 118}, "undoped_seebeck_coefficient_with_scattering_by_density_of_states_microvolt_per_K": {"300 K": -444, "600 K": 242, "900 K": 254}, "undoped_conductivity_over_relaxation_time_1e18_per_ohm_m_s": {"300 K": 1.3e-05, "600 K": 0.018, "900 K": 0.26}, "undoped_carriers_of_each_sign_per_cm3": {"300 K": 62000000000000.0, "600 K": 1e+17, "900 K": 1.7e+18}, "fermi_level_above_the_conduction_band_bottom_eV": {"300 K": [-0.03, 0.03, 0.1, 0.24], "600 K": [-0.2, -0.08, 0.04, 0.23], "900 K": [-0.33, -0.21, -0.03, 0.2]}, "conductivity_mass_in_electron_masses": {"300 K": [0.37, 0.45, 0.6, 0.63], "600 K": [0.58, 0.59, 0.61, 0.62], "900 K": [0.61, 0.61, 0.62, 0.62]}, "seebeck_mass_in_electron_masses": {"300 K": [0.77, 1.2, 2.1, 2.2], "600 K": [2.0, 2.0, 2.2, 2.3], "900 K": [2.2, 2.2, 2.2, 2.3]}, "highest_power_factor_over_relaxation_time_1e10_W_per_m_K2_s": {"300 K": 24, "600 K": 66, "900 K": 120}, "doping_at_that_power_factor_per_cm3": {"300 K": 3e+20, "600 K": 9e+20, "900 K": 1e+21}, "seebeck_coefficient_at_that_power_factor_microvolt_per_K": {"300 K": -130, "600 K": -126, "900 K": -161}, "gap_of_these_bands_eV": 0.58}, "ground_state": {"method": "r²SCAN", "program": "dft", "energy_above_hull_meV_per_atom": 0, "magnetic_order": "none"}, "notes_on_the_results": {"notes": ["The bands are r²SCAN's, corrected by a fit to HSE06's own levels at 77 k-points. Near the edges the fit misses a point that is left out of it by about 2 meV, on average.", "The bands have a gap of 0.58 eV, against a gap of 0.25 eV in r²SCAN with spin–orbit coupling.", "Within 0.3 eV of their bottom, the conduction bands have minima at Γ (one valley) and at X (3 valleys, 0.10 eV higher). Valleys with a barrier of under 15 meV between them count as one. Where two bands cross, the interpolation can make the crossing look like a valley.", "The sums count the calculated bands' states within 1.2 eV of the band edges, with BoltzTraP2's limit on the Fermi function's argument (fd._FD_XMAX) set to 60. For the second set, our script finds the mean squared velocity at each energy in bins of 0.005 meV, on up to eight randomly shifted k-meshes.", "BoltzTraP2 interpolated the bands from 135 k-points that symmetry leaves distinct, and misses further points near the edges by about 1 meV. As a check, the sums were repeated with those further points in the interpolation, with other random shifts. That changes the given tables of Seebeck coefficients and conductivities by 9% or less, with a coefficient's size taken as at least 86 μV/K and at most 500.", "The undoped crystal's own electrons and holes change the coefficient by 10 μV/K or more up to 10¹⁸ per cm³ at 600 K and up to 10¹⁹ at 900 K, and the second set's often at heavier doping and lower temperature too. Those values hang on the gap, and on giving electrons and holes the same relaxation time.", "The undoped values hang on the gap, and the coefficient above all on the assumption that electrons and holes have the same relaxation time. At 300 K the two sets disagree even in its sign, so the bands alone don't settle it. At 300 K they hold only for a perfect crystal, since a real one's defects can outnumber so few carriers.", "The highest power factor is sought among the dopings of 10¹⁷ to 10²¹ per cm³ that give the coefficient the carriers' own sign, and leave the Fermi level within 0.5 eV of the gap. At 900 K it is still rising at one of those limits.", "The remaining notes are on the crystal's structure and ground state.", "Without spin–orbit coupling, a narrow gap in r²SCAN of a compound of Sb, Te, Hg or Tl can be too wide as well as too narrow."]}, "run_times": {"this_property": ["r²SCAN+SOC single point with band energies, 7 runs (3 atoms, 7×7×7 k-mesh): from 8 s (bands at 13 k-points) to 21 s (bands at 71 k-points) on 4 vCPUs (AMD EPYC), summing to 88 s.", "Gaussian-process model of a hybrid's correction to the bands, 4 runs: 1 s each on 4 vCPUs (Intel Xeon), summing to 4 s.", "HSE06+SOC single point with band energies, 3 runs (3 atoms, 5×5×5 k-mesh, light settings): from 59 s (bands at 20 k-points) to 79 s (bands at 27 k-points) on 16 vCPUs (AMD EPYC), summing to 3.4 min.", "BoltzTraP2, band interpolation and Boltzmann transport, 2 runs (3 atoms, 14 bands): 73 s (135 irreducible k-points) and 1.7 min (171 irreducible k-points) on 4 vCPUs (Intel Xeon).", "BoltzTraP2, band interpolation and search for valleys (3 atoms, 14 bands, 135 irreducible k-points): 20 s on 4 vCPUs (Intel Xeon).", "Together these used 73 vCPU-minutes."]}}